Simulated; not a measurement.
{"formula": "Pt5TlSi", "space_group": "P4/mmm", "property": "relaxed structure and formation energy", "method": {"name": "r²SCAN", "program": "our DFT code", "known_error": "On alloys and other crystals with few anions or none in our tests, it missed measured formation enthalpies by 0.05 eV per atom and volumes by 1.5% on average. Its competing phases and elements may have used one too. Put on one zero, their energies agreed within 0.13 meV per atom in nine of ten, but about one magnetic run in fifty ended in another state."}, "notes": ["A learned potential took the relaxation's first steps, and DFT finished it. No distortion of lower symmetry was looked for, except any that an order of spins or orbitals brings, so the crystal may be unstable against one.", "The values with spin–orbit coupling rest on a further run, with no atom moved. All the others leave it out. In our tests on six compounds, our DFT code and VASP differed by 0.01 eV per atom on average in the coupling's effect on the formation energy.", "The hull is built from a list of measured and predicted phases of these elements, in the same method. Most of those were relaxed by a learned potential and then loosely by DFT, which in a few left the potential's cell as it was.", "In our tests the cohesive energies of 22 transition metals missed by 0.4 eV per atom on average, and a compound carries its elements' errors in proportion.", "Without spin–orbit coupling, which lowers free atoms of Tl, Pb, Bi and Po, the cohesive energy is too high.", "The states at the Fermi level are averaged over about 0.1 eV.", "A label such as Pt1 counts that element's sites, in the structure's order.", "The formation energy is relative to fcc Pt, hcp Tl and diamond Si.", "Our list of phases has no other structure of this formula, so none was compared."], "values": {"formation_energy_eV_per_atom": -0.382, "energy_above_hull_meV_per_atom": 20, "cohesive_energy_eV_per_atom": 5.4, "band_gap_eV": 0.0, "states_at_fermi_level_per_eV_per_atom": 0.43, "unenhanced_sommerfeld_coefficient_mJ_per_K2_per_mol_of_atoms": 1.01, "density_g_per_cm3": 17.63, "volume_Å3_per_atom": 16.25, "magnetic_order": "none", "formation_energy_with_spin_orbit_eV_per_atom": -0.339, "band_gap_with_spin_orbit_eV": 0.0, "states_at_fermi_level_with_spin_orbit_per_eV_per_atom": 0.45, "dimensions_of_bonding": 3, "is_polar": false, "nearest_neighbours_Å": {"Pt–Si": 2.45, "Pt–Tl": 2.81}, "neighbours": {"Pt1": "4 Tl at 2.81 Å and 8 Pt at 2.95 Å [cuboctahedron]", "Pt2": "2 Si at 2.45 Å (108° apart), 7 Pt (4 at 2.81, 1 at 2.86 and 2 at 2.95 Å) and 2 Tl at 2.95 Å", "Tl": "12 Pt (4 at 2.81 and 8 at 2.95 Å) [cuboctahedron]", "Si": "8 Pt at 2.45 Å [cube]"}, "shortest_distances_of_other_pairs_Å": {"Tl–Tl": 3.97, "Si–Si": 3.97}, "lowest_mixture_of_other_formulas": [{"formula": "Pt5Si2", "space_group": "I4/m", "share_of_atoms": 0.5, "formation_energy_eV_per_atom": -0.69, "structure_is_from": "our own calculations"}, {"formula": "Pt3Tl2", "space_group": "P6_3/mmc", "share_of_atoms": 0.357, "formation_energy_eV_per_atom": -0.158, "structure_is_from": "the Materials Project"}, {"formula": "Pt", "share_of_atoms": 0.143}], "energy_above_that_mixture_meV_per_atom": 20}, "structure": {"cell": {"a": 3.969, "c": 7.221}, "sites": [["Pt", "1a", 0, 0, 0], ["Pt", "4i", 0, 0.5, 0.3019], ["Tl", "1c", 0.5, 0.5, 0], ["Si", "1b", 0, 0, 0.5]], "relaxed_in": "r²SCAN", "before_relaxation": {"source": "a calculated one from the Materials Project", "space_group": "P4/mmm", "cell": {"a": 3.972, "c": 7.229}, "sites": [["Pt", "1a", 0, 0, 0], ["Pt", "4i", 0, 0.5, 0.3017], ["Tl", "1c", 0.5, 0.5, 0], ["Si", "1b", 0, 0, 0.5]]}}, "notes_on_the_results": {"notes": ["The relaxed crystal is itself among the listed phases, one from the Materials Project, and the Materials Project or the COD lists a sample in its space group.", "No lower state came from starting with parallel spins."]}, "run_times": {"relaxation_and_ground_state": ["Our DFT code, r²SCAN single point, 5 runs (7 atoms): from 7 s (294 k-points, light settings) to 16 s (810 k-points) on 4 vCPUs (AMD EPYC), summing to 58 s.", "Our DFT code, r²SCAN relaxation (7 atoms, 384 k-points, 5 steps): 18 s on 4 vCPUs (AMD EPYC).", "Our DFT code, r²SCAN single point with band energies (7 atoms, 384 k-points, bands at 175 k-points): 19 s on 4 vCPUs (AMD EPYC).", "Our DFT code, r²SCAN single point with density of states (7 atoms, 216 k-points, 1,728-point k-mesh for the density of states): 19 s on 4 vCPUs (AMD EPYC).", "Our DFT code, r²SCAN+SOC single point with density of states (7 atoms, 216 k-points, 1,728-point k-mesh for the density of states): 14 s on 16 vCPUs (AMD EPYC).", "Together these used 11 vCPU-minutes."]}}